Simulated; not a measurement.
{"formula": "Tm2Ti2O7", "space_group": "Fd-3m", "property": "point defect", "of": {"defect": "Ti on Tm's site"}, "method": {"name": "r²SCAN supercell at one k-point, searched from several starting structures in PBEsol, corrected for its size, and set against HSE06's band edges", "program": "VASP 6.6.1, with our DFT code for the band edges and the permittivity, and pydefect 0.10.1 for the correction"}, "notes": ["Charges from +1 to −3 were calculated, in a supercell of 88 atoms whose images lie 10.0 Å apart. There, at one mean-value k-point, away from Γ, VASP relaxed 19 defect structures with PBEsol, and then, with r²SCAN, the best at each charge that the defect held. A relaxation stops, often at its first step in the second functional, once it is predicted to gain under 4 meV more in the first or 8 meV in the second, and that gain is counted. One that runs out of steps may have up to 50 meV left. The size correction (after Kumagai and Oba) uses a static permittivity of over 200.", "Aligned by the mean electrostatic potential, HSE06's valence-band top lies 0.69 eV below r²SCAN's, and its conduction-band bottom 0.55 eV above r²SCAN's, whose gap is 3.17 eV with the supercell's settings. The 4f electrons of Tm are held in the core, so any band edge, level or trapping that they would bring is left out. Unless it is said below, a deep level stays put while those edges move, so its depth changes by that edge's shift.", "Where Ti has a partly filled d or f shell, its levels are less sure, since r²SCAN misplaces such a shell.", "Only the nearest neighbours are listed, so longer bonds may be left out. In such a compound of Ti, HSE06's gap may be too wide as well as too narrow, and the levels' depths err with it. The edges' error also passes into the formation energies of charged states, and of those with a shallow or localised carrier.", "The remaining notes are on the crystal's structure and ground state.", "A real form can lie above another if it is made at high pressure or temperature. DFT can also misrank two forms, as r²SCAN puts rutile above anatase, and hcp Co above bcc.", "Tm is calculated as trivalent, with its 4f electrons held in the core, so their moment and levels are left out. Its PAW file is pslibrary's, regenerated with an added f projector that was set by agreement with VASP.", "Tm's empty 4f level may really lie below the conduction band, and narrow the gap.", "The gap in r²SCAN is usually too narrow, unless a real 4f level lies inside it."], "structure": {"origin_choice": 2, "cell": {"a": 9.996}, "sites": [["Tm", "16c", 0, 0, 0], ["Ti", "16d", 0.5, 0.5, 0.5], ["O", "8a", 0.125, 0.125, 0.125], ["O", "48f", 0.4176, 0.125, 0.125]], "relaxed_in": "r²SCAN", "starting_structure": "a calculated one from the Materials Project"}, "values": {"host_band_gap_eV": 4.41, "stable_charges": [1, 0, -3], "further_charges_may_be_stable": true, "transition_levels": [{"charges": "+1/0", "above_valence_band_eV": 3.44, "below_conduction_band_eV": 0.97, "kind": "electron localised at the defect"}, {"charges": "0/-3", "above_valence_band_eV": 3.65, "below_conduction_band_eV": 0.76}], "formation_energy_with_fermi_level_at_valence_band_top_eV": {"+1": -2.36, "0": 1.08, "-1": 4.76, "-3": 12.04}, "formation_energy_with_fermi_level_in_mid_gap_eV": -0.15, "growth_for_these_energies": {"favours_the_defect": "most", "chemical_potentials_from_elements_at_0_K_eV": {"Ti": -3.5, "Tm": -5.43}, "in_equilibrium_with": ["solid Tm₂Ti₄O₁₁ (structure by analogy)", "solid Tm₃Ti₄O₁₂ (structure by analogy)"]}, "opposite_growth": {"chemical_potentials_from_elements_at_0_K_eV": {"Ti": -7.86, "Tm": -8.56}, "in_equilibrium_with": ["O₂ gas at 1000 K and 1 bar", "solid Tm₂TiO₅ from the Materials Project"], "adds_to_formation_energy_eV": 1.24}, "unpaired_electrons_outside_4f_shells": {"+1": 0, "0": 1, "-3": 0}, "capture_of_a_carrier": {"charge_before": 0, "captures": "hole", "zero_phonon_line_eV": 3.44, "relaxation_energy_eV": 0.95, "mean_phonon_energy_meV": 71, "huang_rhys_factor": 13.3, "classical_barrier_to_nonradiative_capture_eV": 1.64, "emission_peak_if_radiative_eV": 2.49, "emission_width_at_300_K_eV": 0.65}}, "ground_state": {"method": "r²SCAN", "program": "our DFT code", "energy_above_hull_meV_per_atom": 16, "magnetic_order_without_4f_moments": "none"}, "notes_on_the_results": {"notes": ["At the level (+1/0) the electron is localised on a single Ti (one with 5 O neighbours). Its energy is taken from the orbital that it fills, in the distorted cell with that orbital empty, since r²SCAN would spread it out, and moves with the conduction-band bottom from r²SCAN to HSE06. The level (0/−3) is where those two charges cross, but the charge −2 may be stable between them, since its hole might trap itself in so polar a crystal, and no distortion that would trap it was calculated. Whatever that state's energy, the charges −1 and −3 cross 3.64 eV above the valence-band top and 0.77 eV below the conduction-band bottom.", "At a charge of +1, it has 5 O at 1.85 to 1.98 Å, where Tm had 8 O at 2.16 to 2.43 Å (of which 3 O are now 3.08 to 3.41 Å away), and lies 0.7 Å off the site. At a charge of −3, it has 5 O at 1.81 to 1.98 Å, where Tm had 8 O at 2.16 to 2.43 Å (of which 3 O are now 3.10 to 3.38 Å away), and lies 0.8 Å off the site. At a charge of 0 the defect has the localised electron. 86% of its orbital is on one Ti. The Ti's 5 bonds to O, of 1.85 to 1.98 Å, lengthen by between 0.03 and 0.14 Å.", "At a charge of 0 the defect can capture a hole from the valence-band top, which frees 3.44 eV. The atoms then move, by 1.9 amu^½ Å in mass-weighted distance, and give 0.95 eV to phonons, so the emission peaks at 2.49 eV. Of that relaxation, 0.35 eV is the correction for the cell's size, mostly for the ions' polarisation beyond it. The motion and its forces are only those within the cell. By the forces that set off that motion, the phonons' mean energy is 71 meV, and so the Huang–Rhys factor is 13. That makes the band 0.61 eV wide at half its height in the cold, and 0.65 eV at 300 K. The two states' parabolas cross 1.6 eV up, which is the classical barrier to capture without light. Any error in HSE06's gap passes into these energies. Stiff modes rule the phonons' mean energy, so the Huang–Rhys factor is a lower bound. The hole is taken from its band's edge, though by this method it first traps itself in this crystal, by 0.43 eV, which would lower the zero-phonon line by as much. In our tests in GaN, this method's emission peaks were 0.15 to 0.9 eV too low.", "These further numbers aren't settled. A state at a charge of −2 isn't counted, since this method can't put a further, loosely held electron on the same footing as the trapped first one. If it is counted, then by r²SCAN's own states, at +1, 0, −1, −2 and −3, without the trapped one, the metastable (−2/−3) lies 1.44 eV below the conduction-band bottom. A carrier in a wide orbital is counted from its band edge there, and moves with it from r²SCAN to HSE06. The energy of so spread an electron depends on the cell. At its one k-point, the perfect crystal's lowest empty level lies 0.12 eV above the conduction-band bottom.", "By this method an electron also traps itself in the perfect crystal, by 0.54 eV, so no more than the rest of its depth binds it to the defect.", "O₂ is taken as no richer than at 1000 K and 1 bar, and all else is at 0 K. With the Fermi level less than 2.36 eV above the valence-band top, or less than 0.40 eV below the conduction-band bottom, its energy is below zero, so it would form until it had pushed the Fermi level back.", "The remaining notes are on the crystal's structure and ground state.", "The crystal lies 16 meV per atom above another structure of this formula, one from the Materials Project in space group P2_1."], "on_the_method": {"known_error": "This sort of defect wasn't checked systematically, but donors' levels deeper than 0.1 eV were 0.4 eV from measured ones on average, and anion vacancies' 0.6 eV; formation energies were 0.5 eV off for Schottky and Frenkel pairs, nearly all in halides, and a like calculation of neutral oxygen vacancies was 0.8 eV off."}}, "run_times": {"this_property": ["Our DFT code, r²SCAN single point (22 atoms, 4×4×4 k-mesh): 8 s on 4 vCPUs (AMD EPYC).", "Our DFT code, HSE06 single point with band energies (22 atoms, 3×3×3 k-mesh, bands at 1 k-point): 32 s on 16 vCPUs (AMD EPYC).", "Our DFT code, r²SCAN single point with band energies (22 atoms, 4×4×4 k-mesh, bands at 4 k-points): 5 s on 4 vCPUs (AMD EPYC).", "Our DFT code, r²SCAN DFPT Γ-point phonons, permittivity and Born charges with their ground state (22 atoms, 4×4×4 k-mesh, 6×6×6 k-mesh for the field's response in a reduced basis): 6.0 min on 16 vCPUs (AMD EPYC).", "pydefect, finite-size charge corrections, 26 runs: 2 to 4 s each on 4 vCPUs, summing to 69 s.", "Its runs, timed or not, include those on the perfect crystal, and any on an element, but not those behind its hull of competing phases."]}}